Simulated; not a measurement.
{"formula": "BaYCuSe3", "space_group": "Cmcm", "property": "point defect", "of": {"defect": "Y vacancy"}, "method": {"name": "HSE06 supercell at one k-point, with the atoms held where r²SCAN+rVV10 left them after a search in PBEsol, and corrected for its size", "program": "VASP 6.6.1, with our DFT code for the band gap and the permittivities, and pydefect 0.10.1 for the correction"}, "notes": ["Charges from +1 to −3 were calculated, in a supercell of 60 atoms whose images lie 10.6 Å apart. There, at one mean-value k-point, away from Γ, VASP relaxed 30 defect structures with PBEsol, and then, with r²SCAN+rVV10, the best at each charge that the defect held. A relaxation stops, often at its first step in the second functional, once it is predicted to gain under 4 meV more in the first or 8 meV in the second, and that gain is counted. One that runs out of steps may have up to 50 meV left. The size correction (after Kumagai and Oba) uses a static permittivity of 12.4 to 15.9 by axis.", "At a charge of −1 or above, the vacancy's holes can bond the anions around it in many ways. So further starting structures brought those anions together, or moved one towards the empty site. The most promising new structures, if any, were also relaxed in r²SCAN+rVV10, and count where it finds them clearly lower. A still lower one isn't ruled out.", "The remaining notes are on the crystal's structure and ground state.", "r²SCAN+rVV10 puts Cu's and Ag's filled d levels too high, so such a compound's gap is typically 0.6 to 1.1 eV too narrow, and can close."], "caution": "Some of these results are doubtful; see the notes after them.", "structure": {"cell": {"a": 4.148, "b": 13.908, "c": 10.591}, "sites": [["Ba", "4c", 0, 0.2538, 0.25], ["Y", "4a", 0, 0, 0], ["Cu", "4c", 0, 0.533, 0.25], ["Se", "4c", 0, 0.9321, 0.25], ["Se", "8f", 0, 0.3648, 0.5616]], "relaxed_in": "r²SCAN+rVV10", "starting_structure": "a calculated one from the Materials Project"}, "values": {"host_band_gap_eV": 1.78, "stable_charges": null, "transition_levels": [{"charges": "+1/-1", "above_valence_band_eV": null, "below_conduction_band_eV": null}, {"charges": "-1/-3", "above_valence_band_eV": null, "below_conduction_band_eV": null}]}, "ground_state": {"method": "r²SCAN+rVV10", "program": "our DFT code", "energy_above_hull_meV_per_atom": 0, "magnetic_order": "none"}, "notes_on_the_results": {"notes": ["VASP then ran HSE06 on four of the defect's structures and on the perfect cell, with the atoms held. Those are the states that were stable in r²SCAN or might become so, and the hybrid hasn't tested any other charge. The valence-band top is the perfect cell's highest level, moved by r²SCAN's step from its k-point to the true top, and the gap of 1.8 eV is HSE06's by our DFT code.", "The study in r²SCAN has these doubts. A separate search, for the crystal's doping limits, found this defect lower, with a formation energy at the valence-band top of 3.03 eV at a charge of −2. So which charges are stable isn't settled, nor is any level or energy that this undercuts. Whether a charge more positive than −2 is stable isn't known, since that turns on an energy that this method can't give. The hybrid ran only on its structures, so a level beside a charge of 0, −1, −2 and −3 isn't settled here either.", "As the Fermi level rises through the gap, the defect's charge seems to go from +1 to −1, then −3. (+1/−1) isn't settled, and came out 0.29 eV above the valence-band top and 1.48 eV below the conduction-band bottom. It takes more than one electron at once, but there the charge 0 lies 0.09 eV higher, so near that a negative U isn't shown. (−1/−3) isn't settled: at a charge of −2, the search for a trapped hole found only one that has at most a quarter of its orbital on any one atom, and whose depth this method can't give. The charge of −1 may not be stable at all, since the state at a charge of −2 may lie lower.", "Counting from the valence-band top, the study from r²SCAN+rVV10's energies, in the same gap, has (+1/0) at 0.09 eV; (0/−1) at 0.30 eV; (−1/−3) unsettled at 0.59 eV. Not all of that study's levels are settled.", "At a charge of −3, its 6 nearest Se (at first 2.81 to 2.87 Å away) move by up to 0.2 Å outwards and 0.1 Å inwards, and its 4 nearest Cu (at first 3.39 Å away) move by under 0.05 Å on average. At a charge of −1, with two unpaired electrons, its 6 nearest Se (at first 2.81 to 2.87 Å away) move by up to 0.1 Å outwards and 0.2 Å inwards, and its 4 nearest Cu (at first 3.39 Å away) move about 0.05 Å inwards. At a charge of +1, one Se atom nearby moves 2.3 Å, into the empty site, and then has 1 Cu at 2.52 Å and 4 Se at 2.56 to 3.05 Å.", "At a charge of −1 a carrier has a wide orbital, which in so small a cell gains up to 0.09 eV too much by exchange with itself, so it may be bound that much less.", "These further numbers aren't settled. By HSE06's own states, at +1, 0, −1 and −3, (−1/−3) lies 0.50 eV above the valence-band top. The energy of a hole in a wide orbital depends on the cell. At its one k-point, the perfect crystal's highest filled level lies 0.19 eV below the valence-band top, and the hole gains up to 0.09 eV by exchange with itself.", "No charge more positive than +1 was calculated, though one was stable low in the gap for most such vacancies that we took further, so a level may be missing. Each charge's spin was chosen at a k-point that splits degenerate levels, and in PBEsol unless another came close there, so a higher one may be the true one. At a charge of +1 it has in effect become Se on Y's site beside a vacancy of Se. No barrier to that change was calculated, so a plain vacancy may persist, with other levels. Only the nearest neighbours are listed, so longer bonds may be left out."], "on_the_method": {"known_error": "This sort of defect wasn't checked systematically, but donors' levels deeper than 0.1 eV were 0.3 eV from measured ones on average, and anion vacancies' 0.5 eV."}}, "run_times": {"this_property": ["Our DFT code, r²SCAN single point, 2 runs (12 atoms): 16 s (144 k-points) and 19 s (48 k-points) on 4 vCPUs (AMD EPYC).", "Our DFT code, r²SCAN single point with band energies, 2 runs (12 atoms, 48 k-points): 17 s (bands at 8 k-points) and 29 s (bands at 52 k-points) on 4 vCPUs (AMD EPYC).", "Our DFT code, HSE06 single point with band energies (12 atoms, 81 k-points, bands at 2 k-points): 4.0 min on 16 vCPUs (AMD EPYC).", "Our DFT code, r²SCAN single point with band energies (12 atoms, 96 k-points, bands at 4 k-points): 18 s on 4 vCPUs (AMD EPYC).", "Our DFT code, r²SCAN DFPT Γ-point phonons, permittivity and Born charges with their ground state (12 atoms, 96 k-points, further k-points of its own for the field's response): 79 s on 16 vCPUs (AMD EPYC).", "pydefect, finite-size charge corrections, 44 runs: 2 to 6 s each on 4 vCPUs, summing to 2.1 min.", "Its runs, timed or not, include those on the perfect crystal, and the semilocal search for the defect's structures."]}}